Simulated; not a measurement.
{"formula": "Li3TbHo2Se6", "space_group": "C2/m", "property": "electric field gradients and quadrupole couplings", "method": {"name": "r²SCAN", "program": "our DFT code", "known_error": "In our tests on 74 crystals, 83 quadrupole couplings of various elements lay typically 10% from the measured ones, and within 25% four times in five, though small ones can be far off."}, "notes": ["The gradients are for atoms at rest. Vzz is the tensor's principal value of largest size. A coupling is the size of eQVzz/h, for the isotope's tabulated quadrupole moment Q (Stone, IAEA, INDC(NDS)-0833, 2021). A site's number counts its element's sites in the structure's order.", "Any hyperfine field from the 4f moments of Tb and Ho is left out.", "The remaining notes are on the crystal's structure and ground state.", "Tb and Ho are calculated as trivalent, with their 4f electrons held in the core, so those moments and levels are left out. Their PAW files are pslibrary's, regenerated with an added f projector that was set by agreement with VASP.", "The gap in r²SCAN is typically 20 to 30% too narrow, by our tests."], "caution": "Some of these results are doubtful; see the notes after them.", "structure": {"cell": {"a": 7.011, "b": 12.145, "c": 6.895, "beta": 109.82}, "sites": [["Li", "2a", 0, 0, 0], ["Li", "4g", 0, 0.3328, 0], ["Tb", "2d", 0, 0.5, 0.5], ["Ho", "4h", 0, 0.1666, 0.5], ["Se", "4i", 0.2481, 0, 0.7513], ["Se", "8j", 0.2485, 0.1679, 0.2492]], "relaxed_in": "r²SCAN", "starting_structure": "a calculated one from the Alexandria database"}, "values": {"sites": {"Li1": {"Vzz_1e21_V_per_m2": 0.013, "asymmetry": 0.82, "Vzz_axis": "at 73° to its shortest bond (to Se)", "isotope": "7Li", "quadrupole_coupling_size_MHz": 0.012, "highest_NQR_line_MHz": 0.007}, "Li2": {"Vzz_1e21_V_per_m2": 0.012, "asymmetry": 0.27, "Vzz_axis": "at 62° to its shortest bond (to Se)", "isotope": "7Li", "quadrupole_coupling_size_MHz": 0.011, "highest_NQR_line_MHz": 0.006}, "Tb": {"Vzz_1e21_V_per_m2": null}, "Ho": {"Vzz_1e21_V_per_m2": null}, "Se1": {"Vzz_1e21_V_per_m2": -0.37, "asymmetry": 0.62}, "Se2": {"Vzz_1e21_V_per_m2": -0.41, "asymmetry": 0.64}}}, "ground_state": {"method": "r²SCAN", "program": "our DFT code", "energy_above_hull_meV_per_atom": 0, "magnetic_order_without_4f_moments": "none"}, "notes_on_the_results": {"notes": ["In 10²¹ V/m², Vzz comes out as +1.14 (asymmetry 0.11) at Tb and +0.64 (asymmetry 0.10) at Ho. That isn't given as a value, since the 4f electrons are frozen as a round shell, which leaves out their own gradient.", "Where the asymmetry is near 1, Vzz's sign and axis say little."]}, "run_times": {"this_property": ["Our DFT code, r²SCAN single point with electric field gradients (12 atoms, 135 k-points): 10 s on 4 vCPUs (AMD EPYC)."]}}